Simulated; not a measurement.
{"formula": "HfZrTiNi3PdAs4", "space_group": "Pm", "property": "band gap", "method": {"name": "HSE06, without phonons or spin–orbit coupling, but for the values that name the coupling", "program": "dft", "known_error": "In our tests HSE06 closed several narrow gaps, of up to 0.3 eV, and an optical one of 0.75 eV. A zero can also be false where the real crystal has a lower symmetry."}, "caution": "The crystal's structure or ground state is in some doubt; see the notes after the results.", "structure": {"cell": {"a": 6.347, "b": 3.772, "c": 7.304, "beta": 90.68}, "sites": [["Hf", "1a", 0, 0, 0], ["Zr", "1b", 0.0675, 0.5, 0.3739], ["Ti", "1a", 0.5098, 0, 0.8649], ["Ni", "1a", 0.4009, 0, 0.2408], ["Ni", "1a", 0.905, 0, 0.6259], ["Ni", "1b", 0.6904, 0.5, 0.1206], ["Pd", "1b", 0.1746, 0.5, 0.7474], ["As", "1a", 0.3257, 0, 0.5543], ["As", "1a", 0.7647, 0, 0.3154], ["As", "1b", 0.313, 0.5, 0.068], ["As", "1b", 0.7677, 0.5, 0.7886]], "relaxed_in": "r²SCAN", "starting_structure": "a calculated one from the Open Quantum Materials Database"}, "values": {"band_gap_eV": 0.0, "band_gap_with_spin_orbit_eV": 0.0}, "ground_state": {"method": "r²SCAN", "program": "dft", "energy_above_hull_meV_per_atom": 37, "band_gap_eV": 0.0, "band_gap_with_spin_orbit_eV": 0.0, "magnetic_order": "none"}, "notes_on_the_results": {"notes": ["The valence and conduction bands overlap, by at least 0.26 eV.", "When HSE06 is made self-consistent with spin–orbit coupling, any gap is still under 0.05 eV.", "The remaining notes are on the crystal's structure and ground state.", "The ground state's bands, in r²SCAN, touch or overlap only slightly, and that functional can close a real gap."]}, "run_times": {"this_property": ["HSE06 single point with band energies (11 atoms, 105 k-points, bands at 15 k-points): 67 s on 16 vCPUs (Intel Xeon).", "HSE06+SOC single point with band energies (11 atoms, 105 k-points, bands at 4 k-points): 6.0 min on 32 vCPUs (Intel Xeon).", "Together these used 3.5 vCPU-hours."]}}